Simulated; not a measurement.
{"film": "amorphous In–Ga oxide (In:Ga = 1:1)", "defect": "one added H", "method": "Plane-wave PAW DFT in VASP 6.6.1, with the potentials In_d, Ga_d_GW, Zn, O and H, at 450 eV, in a periodic amorphous cell of about 72 metal atoms, made self-consistent at the one k-point (¼, ¼, ¼). Each run begins with a rough one in PBEsol, which in a charged cell gives a BRMIX warning, as it starts from neutral atoms. Every run is a single point at a structure that r²SCAN relaxed in our DFT code, in a cell that a learned potential had quenched. A defect's structure is a minimum from a search about one site. It needn't be the lowest there, nor its charge the stable one. The cell has one defect for about 100 O, and a uniform background cancels any charge. Its O are matched to the perfect film's by the least movement, which also names any vacant site, and a distance from the defect is from the nearest of that site and its H. r²SCAN and LAK are meta-GGAs, and HSE06 is a screened hybrid. A quadrupole coupling, as NMR sees it, is C_Q = eQV_zz/h, where V_zz is the largest principal value in size of the electric field gradient at the nucleus, with the atoms at rest and no spin. η is that tensor's asymmetry, from 0 to 1, and near 1 the sign of C_Q means little. Q is 2.85783 for ²H, −25.58 for ¹⁷O, 772 for ¹¹⁵In, 107 for ⁷¹Ga and 122 for ⁶⁷Zn, in mb (Pyykkö, Mol. Phys. 116, 1328, 2018), the last good to 8%. The cores are frozen, so their polarisation is left out. The atoms described are any H, any hydroxyl's O, the nearest metal to any H on metal and, where electrons are trapped, the nearby metal or pair of metals whose spheres gain most s electrons in r²SCAN. Beside an H, those must also match the metals that hold the electrons in our DFT code. If that leaves no O or no metal, the most changed one is added, which is that within 4 Å whose 1s level the defect moves most, up or down. In, Ga and Zn count as bonded to O within 2.65, 2.35 and 2.5 Å, and to H within 2.45, 2.2 and 2.25, and H to O within 1.3.", "film's_making": "The film is modelled by 8 cubic, periodic and stoichiometric cells of 180 atoms, with no surface and no hydrogen of their own. A learned potential cooled each from a melt, at 10 K/ps from 1,900 to 700 K, at no pressure. r²SCAN relaxed the cells to zero pressure, though a cube keeps a shear stress of about 1 GPa, and aged them: it put a vacancy (neutral, and +2) or a proton at each O, or a hydride beside each metal atom, relaxed, undid that and relaxed again, and kept any form that was over 0.04 eV lower with no O–O or metal–metal bond. A wider search can still find lower ones. A sputtered or ALD film isn't made so, and its structure may differ.", "known_errors": "Against PySCF's r²SCAN with all electrons in 11 small molecules, the gradients at In, Ga and Zn were on average 10 to 12% too small with the usual potentials, and 2 to 4% with semicore ones, which free the next s and p shells. With either they were about 4% too small at O, and 3% too large at H. In four cells of amorphous InGaZnO₄, semicore potentials raised In's by 10%, Ga's by 9% and Zn's by 4%. No value here is corrected for that. In five defects' cells with the usual potentials, a cutoff of 600 eV or four k-points moved an element's in r²SCAN by under 1% on average. No larger cell was tried, and no second code has repeated a film.", "lab_check": "Against seven measured couplings of Zn, Ga and O in crystalline oxides and hydroxides, r²SCAN's median miss was 20%, which misses our bar of 15%, LAK's 20% and HSE06's 18%. r²SCAN's were 20 to 26% too small at three Ga, 43% at the one Zn, and up to 17% too large at three O. With semicore potentials, which we tried afterwards, its median miss was 18%. We found none at In or H, or in a film.", "series": "Quadrupole couplings: added H atoms in amorphous In–Ga oxide (In:Ga = 1:1)", "cell": {"name": "cell 2, site 170", "atoms_with_no_defect": "In36 Ga36 O108", "side_Å": 13.21, "film's_density_g/cm³": 6.02}, "charge": "−1", "hydrogen_is": "H on metal", "atoms_within_4_Å_of_the_defect_or_described_below,_by_their_numbers_in_this_cell,_xyz_in_Å": "H 180: 0.00 0.00 0.00; Ga 58: -0.50 0.63 1.34; O 107: -1.00 -2.16 0.53; Ga 70: -2.04 -1.28 -0.70; Ga 40: 0.74 -2.43 -0.21; O 176: -0.70 2.44 0.93; O 116: 0.94 -1.70 -1.89; O 170: -1.68 -0.27 -2.16; O 173: 2.04 1.79 0.54; In 11: 0.20 0.10 -2.86; O 77: -2.15 0.03 2.00; O 112: 0.60 0.39 2.86; O 174: 1.67 1.40 -2.23; O 80: 2.11 -2.12 0.97; Ga 51: 2.94 1.06 -0.86; O 149: -3.71 -0.47 -0.41; O 124: 3.41 -0.53 -1.60; In 26: 1.17 3.68 0.07; O 140: -2.48 2.58 -1.73; In 32: 2.31 1.84 2.69", "about_this_form": ["This form came from a search for H on metal, which usually isn't the lowest at this charge: in r²SCAN a hydroxyl beside a metal–metal bond is often lower."], "nuclei": [{"nucleus": "²H of atom 180", "is": "an H on metal", "neighbours_(and_how_many_O_each_metal_has)": "Ga at 1.56 Å (3 O); nearest O at 2.44 and 2.71 Å", "C_Q_MHz": {"r²SCAN": 0.077, "LAK": 0.08, "HSE06": 0.077}, "η": {"r²SCAN": 0.03, "LAK": 0.04, "HSE06": 0.02}}, {"nucleus": "¹⁷O of atom 107", "is": "the most changed O within 4 Å", "neighbours_(and_how_many_O_each_metal_has)": "Ga at 1.84 Å (4 O), Ga at 1.92 Å (4 O), In at 2.25 Å (6 O)", "from_the_defect_Å": 2.44, "in_the_perfect_film": "Ga at 1.85 Å (4 O), Ga at 1.91 Å (4 O), Ga at 1.91 Å (4 O)", "moved_from_there_Å": 1.25, "in_the_perfect_film_in_r²SCAN": {"C_Q_MHz": 5.94, "η": 0.21}, "C_Q_MHz": {"r²SCAN": 3.68, "LAK": 3.57, "HSE06": 3.7}, "η": {"r²SCAN": 0.57, "LAK": 0.6, "HSE06": 0.58}}, {"nucleus": "⁷¹Ga of atom 58", "is": "the nearest metal to an H on metal", "neighbours": "O at 1.87, 1.87 and 1.89 Å; H at 1.56 Å; nearest metal Ga at 3.18 Å", "from_the_defect_Å": 1.56, "in_the_perfect_film": "O at 1.84, 1.85, 1.86 and 1.91 Å; nearest metal Ga at 3.10 Å", "moved_from_there_Å": 0.29, "in_the_perfect_film_in_r²SCAN": {"C_Q_MHz": 12.4, "η": 0.65}, "C_Q_MHz": {"r²SCAN": -20.0, "LAK": -19.8, "HSE06": -20.4}, "η": {"r²SCAN": 0.31, "LAK": 0.31, "HSE06": 0.31}}], "other_atoms_within_4_Å": {"columns": "the atom (and its neighbours), its distance from the defect in Å, C_Q in MHz in the perfect film in r²SCAN, the same here in r²SCAN, LAK and HSE06, and η here in r²SCAN", "rows": ["Ga 70 (4 O) 2.51 11.2 -23.4 -23.5 -24.4 0.78", "Ga 40 (4 O) 2.55 -19.5 17.6 17.7 18.1 0.55", "O 176 (InGa3) 2.71 -4.32 2.75 2.64 -2.85 0.99", "O 116 (In2Ga) 2.71 4.81 5.66 5.31 5.90 0.57", "O 170 (In2Ga) 2.74 4.26 4.75 4.33 5.00 0.41", "O 173 (In2Ga) 2.77 5.12 5.56 5.27 5.72 0.36", "In 11 (5 O) 2.87 -144 -151 -150 -156 0.82", "O 77 (In2Ga) 2.94 4.66 4.97 4.67 5.18 0.58", "O 112 (In3Ga) 2.95 -1.76 -1.57 -1.54 -1.60 0.50", "O 174 (In2Ga) 3.12 5.77 5.64 5.22 5.91 0.39", "O 80 (InGa2) 3.14 6.22 6.10 5.76 6.27 0.40", "Ga 51 (4 O) 3.24 26.9 31.0 30.9 31.9 0.90", "O 149 (In2Ga2) 3.76 -2.04 -1.91 -1.85 -1.95 0.70", "O 124 (InGa2) 3.80 4.96 5.29 4.90 5.50 0.77", "In 26 (6 O) 3.86 -172 -177 -174 -188 0.57", "O 140 (In2Ga) 3.98 5.91 5.94 5.46 6.25 0.32", "In 32 (6 O) 3.99 -220 209 207 221 0.75"]}, "run_times": ["r²SCAN ground state, with core levels and field gradients, in VASP, 2 runs (180 to 181 atoms): 407 to 593 s each on 16 vCPUs (AMD EPYC, Intel Xeon).", "LAK ground state, with core levels and field gradients, in VASP (181 atoms): 1,391 s on 16 vCPUs (AMD EPYC).", "HSE06 ground state, with core levels and field gradients, in VASP (181 atoms): 3,977 s on 16 vCPUs (Intel Xeon)."]}